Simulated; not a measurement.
{"formula": "Ba3Ag2N", "space_group": "C2/c", "property": "plasma frequency and Fermi velocity", "method": {"name": "r²SCAN", "program": "The DFT code and BoltzTraP2 26.3.1", "known_error": "In our tests on 28 metals, its plasma frequencies missed the measured ones by 13% in the median and were mostly too high, most of all in the magnets Fe and FeSn, at 1.7 and 2.6 times the measured."}, "notes": ["BoltzTraP2 interpolated the bands from 398 irreducible k-points. The sums over the Fermi surface are at 300 K, without spin–orbit coupling. The plasma frequency is Drude's, unscreened. All electrons are taken to have one mean free path λ, which isn't calculated. Correlations that make electrons heavier are left out."], "structure": {"cell": {"a": 12.472, "b": 8.766, "c": 7.606, "beta": 100.09}, "sites": [["Ba", "4e", 0, 0.1337, 0.25], ["Ba", "8f", 0.1324, 0.4353, 0.9764], ["Ag", "8f", 0.1908, 0.1999, 0.6328], ["N", "4e", 0, 0.4152, 0.25]], "relaxed_in": "r²SCAN", "starting_structure": "a calculated one from the Alexandria database"}, "values": {"plasma_frequency_eV": 1.56, "rms_fermi_velocity_1e5_m_per_s": 2.75, "resistivity_times_mean_free_path_1e-16_ohm_m2": 58.9, "lowest_plasma_frequency_eV": 1.29, "highest_plasma_frequency_eV": 1.85, "resistivity_times_mean_free_path_along_best_axis_1e-16_ohm_m2": 40.7, "resistivity_times_mean_free_path_along_worst_axis_1e-16_ohm_m2": 87.5}, "ground_state": {"method": "r²SCAN", "program": "dft", "energy_above_hull_meV_per_atom": 105, "magnetic_order": "none"}, "notes_on_the_results": {"notes": ["The plasma frequency is 1.85 eV at 11° from the normal to the bc plane, 1.47 along b and 1.29 at 11° from c, with a root mean square of 1.56. On their own k-mesh, these sums have 0.42 states per eV and atom at the Fermi level.", "The resistivity times λ is 40.7 × 10⁻¹⁶ Ω m² at 12° from the normal to the bc plane, 67.1 along b and 87.5 at 12° from c, with a harmonic mean of 58.9."]}, "run_times": {"this_property": ["r²SCAN single point with band energies, 5 runs (12 atoms, 5×5×5 k-mesh): from 13 s (bands at 55 k-points) to 54 s (bands at 398 k-points) on 16 vCPUs, summing to 2.0 min.", "BoltzTraP2, band interpolation and Boltzmann transport, 3 runs (12 atoms, 4 bands): from 4 s (55 irreducible k-points) to 4 s (398 irreducible k-points) on 4 vCPUs (AMD EPYC), summing to 12 s.", "Together these used 34 vCPU-minutes."]}}